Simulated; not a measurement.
{"formula": "Sc2CoGa8", "space_group": "P4/mmm", "property": "relaxed structure and formation energy", "method": {"name": "r²SCAN", "program": "dft", "known_error": "On alloys and other crystals with few anions or none in our tests, it missed measured formation enthalpies by 0.05 eV per atom and volumes by 1.5% on average. Its competing phases and elements may have used any of our builds. Put on one zero, their energies agreed within 0.13 meV per atom in nine of ten, but about one magnetic run in fifty ended in another state."}, "notes": ["A learned potential took the relaxation's first steps, and DFT finished it. No distortion of lower symmetry was looked for, except any that an order of spins or orbitals brings, so the crystal may be unstable against one.", "The hull is built from a list of measured and predicted phases of these elements, in the same method. Most of those were relaxed by a learned potential and then loosely by DFT, which in a few left the potential's cell as it was.", "In our tests the cohesive energies of 22 transition metals missed by 0.4 eV per atom on average, and a compound carries its elements' errors in proportion.", "The states at the Fermi level are averaged over about 0.1 eV.", "A label such as Ga1 counts that element's sites, in the structure's order.", "The formation energy is relative to hcp Sc (ferromagnetic in r²SCAN, unlike the real metal; the moments lower that metal by about 40 meV per Sc atom), ferromagnetic fcc Co (lower in r²SCAN than its usual form) and α-Ga.", "Our list of phases has no other structure of this formula, so none was compared.", "The relaxed crystal is itself among the listed phases, one from the Materials Project.", "r²SCAN puts the magnetic metals Cr, Fe and Co too low in energy beside many of their compounds, so one that has been made can seem unstable, most of all where that element is among its competing phases. In our tests, the formation energies of CoSb, Co₂P, Zr₂Co, HfCo₂, FeGe, FeSi and Cr₃Si lay about 0.1 to 0.2 eV per atom above measured ones, but those of Pt's alloys with Cr or Fe (CrPt₃, FePt, FePt₃ and Fe₃Pt) lay about as far below."], "values": {"formation_energy_eV_per_atom": -0.467, "energy_above_hull_meV_per_atom": 0, "cohesive_energy_eV_per_atom": 3.69, "band_gap_eV": 0.0, "states_at_fermi_level_per_eV_per_atom": 0.32, "unenhanced_sommerfeld_coefficient_mJ_per_K2_per_mol_of_atoms": 0.76, "density_g_per_cm3": 6.6, "volume_Å3_per_atom": 16.15, "magnetic_order": "none", "dimensions_of_bonding": 3, "is_polar": false, "nearest_neighbours_Å": {"Co–Ga": 2.42, "Ga–Ga": 2.58, "Sc–Ga": 2.86}, "neighbours": {"Sc": "12 Ga (4 at 2.86, 4 at 2.88 and 4 at 2.89 Å)", "Co": "8 Ga at 2.42 Å [cube]", "Ga1": "4 Sc at 2.88 Å and 8 Ga (4 at 2.89 and 4 at 2.91 Å) [cuboctahedron]", "Ga2": "8 Ga (4 at 2.83 and 4 at 2.91 Å) and 4 Sc at 2.89 Å [cuboctahedron]", "Ga3": "2 Co at 2.42 Å, 7 Ga (1 at 2.58, 2 at 2.83 and 4 at 2.89 Å) and 2 Sc at 2.86 Å"}, "shortest_distances_of_other_pairs_Å": {"Sc–Co": 3.29}, "lowest_mixture_of_other_formulas": [{"formula": "ScCoGa5", "space_group": "P4/mmm", "share_of_atoms": 0.636, "formation_energy_eV_per_atom": -0.436, "structure_is_from": "the Materials Project"}, {"formula": "ScGa3", "space_group": "Pm-3m", "share_of_atoms": 0.364, "formation_energy_eV_per_atom": -0.513, "structure_is_from": "the Materials Project"}], "energy_above_that_mixture_meV_per_atom": -3}, "structure": {"cell": {"a": 4.086, "c": 10.644}, "sites": [["Sc", "2g", 0, 0, 0.3089], ["Co", "1a", 0, 0, 0], ["Ga", "2e", 0, 0.5, 0.5], ["Ga", "2h", 0.5, 0.5, 0.3054], ["Ga", "4i", 0, 0.5, 0.1214]], "relaxed_in": "r²SCAN", "before_relaxation": {"source": "a calculated one from the Materials Project", "space_group": "P4/mmm", "cell": {"a": 4.084, "c": 10.681}, "sites": [["Sc", "2g", 0, 0, 0.3086], ["Co", "1a", 0, 0, 0], ["Ga", "2e", 0, 0.5, 0.5], ["Ga", "2h", 0.5, 0.5, 0.306], ["Ga", "4i", 0, 0.5, 0.1209]]}}, "notes_on_the_results": {"notes": ["No lower state came from starting with parallel or opposed spins."]}, "run_times": {"relaxation_and_ground_state": ["r²SCAN single point, 7 runs (11 atoms): from 8 s (196 k-points, light settings) to 18 s (486 k-points) on 4 vCPUs (AMD EPYC), summing to 89 s.", "r²SCAN single point, 3 runs (22 atoms, spin-polarised, light settings): from 12 s (100 k-points) to 20 s (128 k-points) on 16 vCPUs (AMD EPYC), summing to 45 s.", "r²SCAN relaxation (11 atoms, 200 k-points, 5 steps): 8 s on 16 vCPUs (AMD EPYC).", "r²SCAN single point with band energies (11 atoms, 256 k-points, bands at 126 k-points): 11 s on 16 vCPUs (AMD EPYC).", "Together these used 23 vCPU-minutes."]}}